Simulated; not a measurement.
{"material": "amorphous SiO₂/largely crystalline HfO₂ with an oxide layer of 50% Pb and 50% Ti", "family": "dipole layers between amorphous silica and largely crystalline hafnia", "design": {"dopant": "Ti", "codopant": "Pb", "share": 50}, "added_cations_1e14_per_cm2": {"Pb": 3.63, "Ti": 3.63}, "method": "Learned potentials made this structure. NEP89 quenched the two films, and PET-MAD relaxed them, and then, with every mass set to 25 u, melted the middle of the stack at 5000 K, held it at 3200 K for 4.5 ps, cooled it to 1400 K in 9 ps and then to 100 K, and relaxed it. r²SCAN at 500 eV (PAW, Γ point, dipole correction) then relaxed it for up to 12 steps, towards 0.12 eV/Å. Atoms tagged 0 stayed where the potentials put them, and those tagged 2 moved as one body. The undoped stacks' and crystalline oxides' values were calculated beforehand in the DFT code, with the same PAW files. A threshold shift is the vacuum step of a blank, which is the same stack with a layer of HfO₂, less this stack's.", "check_against_measurements": "This method missed its check: for six elements, differences between mean shifts were 0.32 V off, where 0.25 was allowed and predicting no change gives 0.44. That supports a large change's direction, and not its size. The other quantities are unchecked. No measured shift was compared for Pb. Measured with Ti alone, in other stacks: about +0.25 V for 1 nm of its oxide (Maeng et al., Applied Physics Letters 96, 082905, 2010).", "limits": "There is no silicon channel, gate metal or fixed charge, and the layer was put at the interface by hand. The potentials have no explicit long-range electrostatics. PET-MAD's energies favour large dipoles more than r²SCAN's do, so it probably exaggerates differences between layers. The slab's free faces can set its gap. The melt's height is fixed by an assumed volume for each oxide, which the added thickness mostly repeats.", "note": "This is one small glass. Its step scatters from glass to glass by 0.6 to 1.2 V, depending on the layer, so only the mean of many is a prediction. A state's shares are as the DFT code divides it among the atoms, and another division would give other shares.", "zero_of_the_shifts": "The blank only adds HfO₂ to HfO₂, which should shift nothing, yet its vacuum step lies 0.26 ± 0.05 V from that of the stack with no layer, for an unknown cause. So the zero of these shifts is unsure by about that much, and those from the blank were mostly more negative than the measured ones.", "threshold_shift_of_all_cells_V": {"mean": -0.456, "standard_error": 0.061, "cells": 127, "mean_from_the_stack_with_no_layer": -0.196}, "r2SCAN": {"vacuum_step_hafnia_less_silica_eV": -1.369, "slab_gap_eV": 3.033, "highest_filled_state_shares": {"O": 0.91, "Si": 0.03, "Hf": 0.0, "Pb": 0.05, "Ti": 0.01}, "lowest_empty_state_shares": {"O": 0.21, "Si": 0.0, "Hf": 0.03, "Pb": 0.0, "Ti": 0.76}, "threshold_shift_V": -0.257, "largest_force_left_eV_per_angstrom": 0.092, "dopants": {"Pb": {"effective_coordination_number": 3.59, "oxygen_bond_angstrom": 2.341, "share_of_its_oxygens_on_Si": 0.5, "share_of_its_oxygens_on_Hf": 0.33}, "Ti": {"effective_coordination_number": 4.64, "oxygen_bond_angstrom": 1.921, "share_of_its_oxygens_on_Si": 0.3, "share_of_its_oxygens_on_Hf": 0.65}}, "Si_O_Si_bridges": 43, "oxygens_on_one_Si": 10, "O_O_bonds": 0}, "structure_from_the_learned_potentials": {"cell_angstrom": [10.5, 10.5, 29.0], "elements": "O Si O O O O O O O O O O O Si Si Si O O Si Si O O O O Si Si O Si Si O Si O Si O O O O Si O Si Si O O O Si O O O O O Si O O O O O O O Si O Si O Si O O Si Si Si Si O O O O Hf O O O Hf O O O Hf O O Hf O O Hf Hf O O Hf O O O O Hf O O O O Hf Hf O Hf O Hf Hf O Hf O O O Hf O O Hf O O Hf O O O Hf Hf O Hf O O O O Hf Hf O O Hf O O O O O Hf O O O Pb O O O O O O Ti Pb O Ti Pb O O O O Pb Ti Ti", "tags": "10011000111011110011001000001110011011000111110101101001111000011100110012112122211122112221111112212122222121121222112122112111221221122111222111111111111111111111", "positions_angstrom": [[6.836, 1.891, 9.759], [8.002, 7.991, 5.947], [7.133, 3.147, 7.318], [8.111, 6.447, 9.359], [1.59, 6.756, 10.797], [8.863, 3.274, 5.41], [6.727, 7.056, 5.56], [1.797, 2.548, 8.397], [6.684, 4.878, 16.175], [5.425, 6.759, 12.049], [3.583, 7.927, 9.782], [3.029, 1.208, 6.483], [10.007, 10.087, 12.271], [6.541, 0.669, 10.805], [9.771, 3.311, 11.814], [4.638, 7.446, 13.307], [7.755, 9.486, 5.285], [6.931, 1.698, 5.061], [5.134, 5.31, 11.361], [1.765, 7.564, 12.248], [6.109, 5.636, 7.693], [7.339, 0.576, 7.421], [10.464, 3.11, 10.336], [2.779, 5.827, 8.298], [5.842, 5.8, 6.106], [6.678, 1.872, 8.188], [9.803, 2.257, 7.866], [6.895, 0.259, 5.862], [4.763, 8.931, 9.333], [10.455, 7.095, 16.523], [7.701, 3.889, 15.409], [10.271, 7.116, 8.078], [10.006, 3.238, 6.547], [1.127, 0.414, 14.338], [7.129, 3.173, 14.083], [5.298, 10.439, 5.865], [6.152, 5.218, 10.139], [6.76, 3.008, 12.526], [10.113, 4.796, 6.993], [2.876, 5.554, 6.699], [8.895, 7.682, 8.736], [5.501, 4.017, 12.262], [8.118, 3.309, 11.695], [5.352, 10.113, 10.361], [9.538, 10.11, 10.699], [10.19, 2.079, 12.796], [8.03, 8.326, 7.531], [3.67, 5.324, 10.693], [1.516, 6.285, 6.114], [3.078, 6.947, 13.132], [10.218, 0.633, 13.54], [4.183, 9.732, 8.03], [6.215, 1.482, 12.186], [0.881, 2.665, 5.898], [4.234, 6.1, 5.975], [9.429, 8.685, 9.914], [0.56, 7.29, 13.266], [2.096, 9.095, 11.937], [2.861, 6.451, 9.826], [3.01, 3.944, 6.505], [10.464, 6.344, 6.654], [6.355, 4.455, 5.29], [4.367, 0.51, 7.068], [10.275, 4.687, 12.395], [10.489, 0.613, 9.786], [6.529, 6.328, 9.068], [2.219, 2.569, 6.817], [7.271, 3.165, 5.705], [0.319, 2.104, 9.131], [5.968, 7.858, 9.125], [9.401, 7.14, 5.648], [5.075, 1.674, 7.971], [5.575, 7.015, 18.291], [9.113, 10.048, 23.511], [3.829, 9.89, 20.038], [0.57, 1.94, 20.229], [5.612, 8.585, 22.118], [9.119, 5.908, 19.834], [2.112, 0.808, 21.931], [2.113, 3.333, 22.12], [7.363, 0.842, 23.887], [7.235, 8.43, 18.489], [0.157, 9.96, 16.73], [9.11, 7.54, 18.552], [7.362, 7.466, 22.408], [3.861, 6.092, 23.879], [3.31, 0.442, 15.722], [3.891, 3.244, 18.66], [2.113, 10.05, 23.513], [3.864, 8.9, 23.939], [9.111, 0.802, 21.928], [5.586, 0.532, 19.784], [5.546, 9.606, 18.227], [7.342, 9.858, 20.07], [2.103, 7.134, 18.244], [7.265, 7.182, 20.232], [7.296, 3.21, 18.52], [3.863, 0.842, 23.883], [2.113, 8.583, 22.12], [3.844, 7.164, 20.23], [5.613, 6.059, 21.926], [2.042, 5.778, 19.802], [3.862, 2.217, 22.412], [9.112, 3.328, 22.123], [5.613, 4.802, 23.508], [7.36, 3.652, 23.938], [3.861, 7.468, 22.409], [0.526, 3.04, 18.518], [7.362, 8.9, 23.934], [3.851, 8.387, 18.523], [3.825, 1.936, 20.241], [0.364, 3.649, 23.938], [9.153, 2.109, 18.536], [5.614, 10.051, 23.511], [9.114, 8.579, 22.12], [0.36, 6.09, 23.888], [8.974, 0.526, 19.808], [3.808, 4.641, 20.128], [9.116, 6.052, 21.927], [2.109, 0.458, 19.79], [2.107, 6.056, 21.929], [3.863, 3.652, 23.937], [2.129, 4.289, 18.267], [0.467, 8.408, 18.154], [0.362, 7.463, 22.413], [2.246, 9.686, 18.036], [5.62, 5.738, 19.892], [3.953, 5.232, 16.472], [0.363, 8.899, 23.939], [7.362, 6.093, 23.879], [0.212, 9.929, 19.629], [2.112, 4.8, 23.511], [7.361, 2.215, 22.413], [0.436, 7.167, 20.244], [0.314, 2.015, 16.588], [0.363, 2.214, 22.412], [5.612, 3.334, 22.117], [8.9, 4.91, 17.959], [7.292, 1.93, 20.227], [0.241, 4.633, 19.856], [5.615, 0.808, 21.931], [9.113, 4.8, 23.511], [0.36, 0.84, 23.883], [8.359, 10.283, 17.795], [7.466, 7.483, 16.597], [2.224, 6.541, 15.584], [7.962, 10.458, 10.867], [4.681, 9.054, 13.464], [4.082, 8.033, 16.473], [5.587, 1.903, 18.287], [5.331, 6.746, 14.58], [7.45, 4.636, 20.037], [1.677, 0.558, 16.397], [3.072, 0.22, 12.9], [7.961, 2.644, 16.459], [9.224, 0.933, 16.546], [9.134, 6.378, 12.945], [2.236, 1.742, 18.163], [8.939, 4.977, 15.162], [5.578, 4.34, 18.416], [9.074, 0.594, 14.742], [5.286, 9.83, 15.62], [8.852, 6.261, 16.627], [5.355, 6.237, 16.348]]}, "structure_after_r2SCAN": {"cell_angstrom": [10.5, 10.5, 29.0], "elements": "O Si O O O O O O O O O O O Si Si Si O O Si Si O O O O Si Si O Si Si O Si O Si O O O O Si O Si Si O O O Si O O O O O Si O O O O O O O Si O Si O Si O O Si Si Si Si O O O O Hf O O O Hf O O O Hf O O Hf O O Hf Hf O O Hf O O O O Hf O O O O Hf Hf O Hf O Hf Hf O Hf O O O Hf O O Hf O O Hf O O O Hf Hf O Hf O O O O Hf Hf O O Hf O O O O O Hf O O O Pb O O O O O O Ti Pb O Ti Pb O O O O Pb Ti Ti", "tags": "10011000111011110011001000001110011011000111110101101001111000011100110012112122211122112221111112212122222121121222112122112111221221122111222111111111111111111111", "positions_angstrom": [[6.841, 1.881, 9.756], [8.002, 7.991, 5.947], [7.133, 3.147, 7.318], [8.119, 6.442, 9.365], [1.595, 6.718, 10.808], [8.863, 3.274, 5.41], [6.727, 7.056, 5.56], [1.797, 2.548, 8.397], [6.751, 4.545, 16.413], [5.427, 6.684, 11.942], [3.568, 7.922, 9.774], [3.029, 1.208, 6.483], [10.054, 9.982, 12.196], [6.555, 0.628, 10.769], [9.707, 3.243, 11.835], [4.695, 7.284, 13.267], [7.755, 9.486, 5.285], [6.931, 1.698, 5.061], [5.119, 5.232, 11.272], [1.807, 7.467, 12.281], [6.109, 5.636, 7.693], [7.339, 0.576, 7.421], [10.395, 3.042, 10.354], [2.779, 5.827, 8.298], [5.842, 5.8, 6.106], [6.678, 1.872, 8.188], [9.803, 2.257, 7.866], [6.895, 0.259, 5.862], [4.764, 8.904, 9.315], [10.256, 6.842, 16.244], [7.585, 3.596, 15.383], [10.271, 7.116, 8.078], [10.006, 3.238, 6.547], [1.03, 0.313, 14.29], [6.822, 3.075, 14.078], [5.298, 10.439, 5.865], [6.175, 5.136, 10.088], [6.65, 2.937, 12.492], [10.113, 4.796, 6.993], [2.876, 5.554, 6.699], [8.895, 7.682, 8.736], [5.394, 3.916, 12.155], [8.051, 3.303, 11.765], [5.384, 10.067, 10.33], [9.566, 10.09, 10.648], [10.064, 1.977, 12.794], [8.03, 8.326, 7.531], [3.656, 5.279, 10.626], [1.516, 6.285, 6.114], [3.118, 6.788, 13.14], [10.132, 0.505, 13.478], [4.183, 9.732, 8.03], [6.174, 1.399, 12.149], [0.881, 2.665, 5.898], [4.234, 6.1, 5.975], [9.436, 8.665, 9.897], [0.614, 7.158, 13.305], [2.159, 8.994, 12.024], [2.852, 6.446, 9.814], [3.01, 3.944, 6.505], [10.464, 6.344, 6.654], [6.355, 4.455, 5.29], [4.367, 0.51, 7.068], [10.274, 4.598, 12.416], [10.529, 0.576, 9.739], [6.542, 6.301, 9.069], [2.219, 2.569, 6.817], [7.271, 3.165, 5.705], [0.318, 2.09, 9.124], [5.957, 7.818, 9.12], [9.401, 7.14, 5.648], [5.075, 1.674, 7.971], [5.393, 6.536, 18.138], [8.886, 9.54, 23.33], [3.593, 9.41, 19.857], [0.276, 1.455, 20.038], [5.386, 8.077, 21.937], [8.998, 5.395, 19.657], [1.886, 0.3, 21.75], [1.887, 2.825, 21.938], [7.137, 0.334, 23.706], [7.071, 7.957, 18.377], [0.003, 9.635, 16.559], [8.945, 7.009, 18.371], [7.135, 6.958, 22.226], [3.635, 5.584, 23.698], [3.184, 0.056, 15.618], [3.592, 2.744, 18.548], [1.887, 9.542, 23.331], [3.638, 8.392, 23.758], [8.884, 0.294, 21.747], [5.369, 0.026, 19.631], [5.365, 9.104, 18.107], [7.15, 9.39, 19.929], [1.894, 6.688, 18.044], [7.077, 6.677, 20.074], [6.957, 2.663, 18.251], [3.637, 0.334, 23.702], [1.887, 8.075, 21.939], [3.637, 6.674, 20.04], [5.387, 5.551, 21.745], [1.85, 5.324, 19.639], [3.636, 1.709, 22.231], [8.886, 2.82, 21.942], [5.386, 4.294, 23.327], [7.133, 3.144, 23.757], [3.635, 6.96, 22.228], [0.193, 2.747, 18.362], [7.135, 8.392, 23.753], [3.641, 7.92, 18.352], [3.594, 1.432, 20.09], [0.138, 3.141, 23.757], [8.895, 1.657, 18.341], [5.387, 9.543, 23.33], [8.888, 8.071, 21.939], [0.134, 5.582, 23.707], [8.78, 0.088, 19.624], [3.566, 4.152, 20.002], [8.89, 5.544, 21.746], [1.856, -0.001, 19.604], [1.881, 5.548, 21.748], [3.637, 3.144, 23.756], [1.905, 3.871, 18.086], [0.284, 7.987, 17.936], [0.136, 6.955, 22.232], [2.055, 9.231, 17.856], [5.411, 5.235, 19.696], [3.972, 4.828, 16.063], [0.137, 8.391, 23.758], [7.136, 5.585, 23.698], [-0.004, 9.449, 19.435], [1.886, 4.292, 23.33], [7.135, 1.707, 22.232], [0.243, 6.7, 20.065], [0.094, 1.669, 16.446], [0.137, 1.706, 22.231], [5.386, 2.826, 21.936], [9.291, 4.444, 17.781], [7.034, 1.46, 20.03], [0.118, 4.137, 19.912], [5.389, 0.3, 21.749], [8.886, 4.292, 23.33], [0.134, 0.332, 23.702], [8.207, 9.801, 17.663], [7.335, 7.113, 16.471], [2.125, 6.073, 15.38], [8.003, 10.473, 10.835], [4.739, 8.879, 13.459], [3.978, 7.595, 16.299], [5.315, 1.364, 18.082], [5.476, 6.494, 14.437], [7.294, 4.18, 19.608], [1.517, 0.238, 16.261], [3.102, 0.117, 13.006], [7.766, 2.238, 16.292], [9.082, 0.53, 16.42], [9.156, 6.316, 12.936], [1.99, 1.305, 18.002], [8.818, 4.634, 15.05], [5.252, 3.808, 18.268], [8.937, 0.302, 14.591], [5.221, 9.569, 15.625], [8.757, 5.901, 16.528], [5.282, 5.934, 16.177]]}, "run_times": ["melt and quench of 2 cells with the learned potential PET-MAD, 64 runs (164 atoms): 3,334 to 6,077 s each on 4 vCPUs (AMD EPYC).", "r²SCAN relaxation, 127 runs (164 atoms): 115 to 1,108 s each on 16 vCPUs (AMD EPYC, Intel Xeon).", "HSE06 single point, 4 runs (164 atoms): 477 to 693 s each on 16 vCPUs (AMD EPYC)."]}